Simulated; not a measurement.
{"formula": "BaWO2F4", "space_group": "P2/c", "property": "Bader charges", "method": {"name": "r²SCAN, with Bader's analysis of the density", "program": "our DFT code", "known_error": "In our tests on over 100 crystals, our DFT code's and VASP's mean charges of an element differed by 0.01 e in the median, and by about 0.3 e at most, in perchlorates, where our DFT code's match a calculation with all the electrons."}, "notes": ["Sites are numbered by element in the order of the structure's list, and are given only where an element's atoms differ by 0.05 e or more.", "A Bader charge is not an oxidation state: in a salt it's usually smaller, and in an alloy it also counts how the atoms share the space.", "Our own script averages the atoms' charges, and gives any maximum of the density on a bond between two like atoms of a non-metal or metalloid to those atoms.", "The values leave out spin–orbit coupling.", "The remaining notes are on the crystal's structure and ground state.", "In a wide-gap oxide of Ti, V, Nb, Ta, Mo or W, the gap in r²SCAN is typically 0 to 15% below the measured edge of absorption, by our tests."], "structure": {"cell": {"a": 14.068, "b": 5.036, "c": 19.414, "beta": 133.37}, "sites": [["Ba", "4g", 0.22, 0.0456, 0.112], ["Ba", "4g", 0.2782, 0.0385, 0.892], ["W", "4g", 0.039, 0.4651, 0.8898], ["W", "4g", 0.4641, 0.4444, 0.8516], ["O", "4g", 0.0756, 0.2947, 0.1474], ["O", "4g", 0.1286, 0.4026, 0.3665], ["O", "4g", 0.3846, 0.417, 0.2418], ["O", "4g", 0.4192, 0.3235, 0.0681], ["F", "4g", 0.0193, 0.2351, 0.5569], ["F", "4g", 0.0712, 0.2398, 0.718], ["F", "4g", 0.1567, 0.127, 0.9469], ["F", "4g", 0.1682, 0.4388, 0.5229], ["F", "4g", 0.3353, 0.4413, 0.3548], ["F", "4g", 0.332, 0.1273, 0.7827], ["F", "4g", 0.4265, 0.2049, 0.6433], ["F", "4g", 0.4871, 0.2099, 0.5413]], "relaxed_in": "r²SCAN", "starting_structure": "a calculated one from the Open Quantum Materials Database"}, "values": {"mean_charges_e": {"Ba": 1.77, "W": 3.19, "O": -0.99, "F": -0.75}, "charges_of_unlike_sites_e": {"F1": -0.78, "F2": -0.7, "F3": -0.79, "F4": -0.72, "F5": -0.72, "F6": -0.79, "F7": -0.7, "F8": -0.78}, "mean_basin_volumes_Å3": {"Ba": 24.3, "W": 9.0, "O": 17.4, "F": 14.2}}, "ground_state": {"method": "r²SCAN", "program": "our DFT code", "energy_above_hull_meV_per_atom": 0, "magnetic_order": "none"}, "run_times": {"this_property": ["Our DFT code, r²SCAN single point with Bader charges (64 atoms, 48 k-points): 52 s on 16 vCPUs (AMD EPYC)."]}}